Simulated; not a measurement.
{"material": "amorphous Hf₅₄Si₂₄Al₁₁Ti₁₁ oxide", "nominal_atomic_percent": {"Al": 3.74, "Hf": 18.34, "O": 66.04, "Si": 8.15, "Ti": 3.74}, "how_its_cells_were_made": "The learned potential PET-MAD-S 1.6 cooled 6 melts of about 100 atoms (starting temperature 4000 to 4500 K) at 87 to 99 K/ps, with its pressure corrected to DFT's, to 45% of their starting temperature, and then to 300 K in a few ps. VASP, in r²SCAN+rVV10 without spin, then relaxed each glass's atoms and volume at 0 K. Springs kept the hot anions from pairing. So fast a quench leaves more disorder than a real glass has, and the composition may really crystallise or unmix.", "cell": "Number 5 of 6. One cell's values scatter about the glass's.", "atoms_in_the_cell": {"Al": 2, "Hf": 19, "O": 67, "Si": 9, "Ti": 4}, "structure": {"method": "A learned potential's quench, last relaxed in r²SCAN+rVV10 by our DFT code.", "cubic_cell_side_angstrom": 10.808, "positions_angstrom": {"Al": [[8.1, 1.05, 2.81], [9.37, 4.75, 6.46]], "Hf": [[5.53, 1.34, 1.1], [3.0, 1.24, 3.75], [3.24, 8.2, 8.41], [7.39, 9.04, 2.61], [1.73, 4.69, 8.08], [8.94, 9.85, 7.21], [6.23, 9.82, 9.96], [6.41, 3.34, 4.45], [3.62, 8.89, 1.24], [10.7, 7.51, 8.72], [0.14, 2.79, 3.07], [3.85, 2.64, 6.49], [5.83, 6.67, 10.7], [0.29, 9.95, 2.61], [7.84, 4.2, 1.37], [5.28, 6.63, 3.05], [2.54, 2.67, 0.44], [4.91, 5.77, 6.15], [1.48, 5.09, 4.89]], "O": [[3.54, 1.54, 1.86], [0.29, 4.67, 6.67], [1.32, 5.98, 0.55], [4.64, 2.14, 4.55], [7.48, 5.44, 10.38], [8.83, 7.57, 7.73], [8.66, 0.96, 6.89], [6.53, 3.46, 9.08], [6.36, 5.64, 1.67], [8.65, 7.49, 2.98], [4.99, 1.33, 7.38], [5.26, 10.01, 5.9], [4.51, 2.6, 10.51], [3.01, 4.74, 6.19], [1.83, 0.97, 10.27], [0.05, 8.81, 6.92], [1.79, 2.69, 7.22], [1.4, 9.1, 9.23], [9.07, 10.34, 2.91], [5.94, 8.38, 3.91], [5.77, 8.16, 1.47], [4.56, 9.84, 8.5], [4.67, 10.38, 0.42], [2.7, 8.87, 6.27], [8.51, 4.77, 7.94], [7.93, 9.34, 0.58], [2.34, 0.9, 5.7], [1.5, 3.77, 9.83], [8.96, 3.57, 10.41], [7.85, 4.7, 3.47], [3.9, 7.93, 10.3], [6.53, 2.78, 2.25], [6.93, 10.24, 7.98], [9.08, 6.22, 5.46], [0.4, 0.54, 7.71], [9.12, 2.37, 2.3], [8.21, 8.84, 5.65], [6.65, 7.96, 9.54], [10.56, 1.82, 5.41], [5.3, 4.96, 4.1], [6.6, 0.15, 2.46], [4.04, 7.06, 4.76], [1.98, 3.07, 4.07], [4.39, 6.85, 7.69], [6.68, 6.66, 6.18], [1.7, 5.78, 3.08], [3.63, 6.84, 1.87], [4.72, 5.21, 10.04], [1.73, 9.06, 1.59], [3.21, 4.32, 1.41], [9.49, 9.81, 9.16], [8.43, 3.44, 5.74], [10.46, 4.46, 4.13], [10.47, 10.32, 0.51], [6.81, 0.86, 10.54], [3.63, 9.94, 3.47], [0.74, 3.28, 1.29], [5.6, 3.8, 6.26], [9.99, 7.77, 10.58], [1.1, 6.94, 5.41], [10.67, 5.51, 9.2], [3.84, 3.71, 8.27], [1.02, 0.92, 2.92], [9.62, 5.19, 1.65], [7.82, 1.51, 4.49], [0.73, 9.34, 4.43], [1.77, 6.75, 8.23]], "Si": [[8.13, 7.32, 6.25], [1.02, 1.44, 6.53], [5.45, 10.62, 7.36], [1.15, 8.5, 5.74], [9.39, 9.25, 10.71], [4.97, 3.75, 9.44], [7.93, 4.28, 9.31], [2.44, 5.68, 1.69], [8.89, 1.91, 5.66]], "Ti": [[9.23, 5.82, 3.43], [0.06, 4.75, 0.03], [0.67, 10.72, 9.54], [4.26, 8.94, 4.86]]}}, "density": {"method": "The volume that VASP's r²SCAN+rVV10 gave after the learned potential's quench.", "known_error": "It was 4% from the measured density (root mean square) in 45 oxide glasses and dense films.", "g_per_cm3": 6.53}, "thermal_conductivity": {"method": "Calculated by the harmonic theory of Allen and Feldman, in r²SCAN+rVV10 without spin, by our plane-wave PAW DFT code. That relaxed the cell's atoms again at its volume, to 0.003 eV/Å, and found its force constants by perturbation theory, at 500 eV and Γ. They were interpolated to 4×4×4 wavevectors, with the long-ranged forces of the Born charges. A mode's diffusivity sums its couplings to the others by the heat flux, and we gave that sum's delta function a Gaussian's standard deviation of 1.2 meV, which is four spacings of the lower half of the modes. The modes have Bose–Einstein statistics, and the structure is frozen at every temperature. Anharmonicity, the long free paths of sound waves, any electrons' heat and a film's interfaces are left out.", "known_error": "It usually reads low, and it failed its check on films. For about 55 bulk oxide glasses at room temperature, it gave a median 0.8 of the measured value, and 0.65 to 1.1 for eight in ten. About a quarter of those were measured as diffusivities, which we multiplied by our own heat capacities. For 19 oxide and nitride films the median was 0.8 too, but that range was 0.5 to 1.6, and it predicted the changes between one laboratory's films no better than assuming none. In–Zn and In–Ga–Zn oxides read 0.45 to 0.75, and no oxide of Hf or Zr could be checked. Other temperatures are nearly unchecked, and the cold values can be much lower still, as Si₃N₄'s was at 100 K.", "at_300_k_w_per_m_k": 0.716, "along_x_y_and_z_at_300_k_w_per_m_k": [0.716, 0.71, 0.721], "by_temperature_w_per_m_k": {"100 K": 0.35, "150 K": 0.485, "200 K": 0.586, "250 K": 0.661, "300 K": 0.716, "400 K": 0.787, "500 K": 0.829, "600 K": 0.855}}, "dielectric_response": {"method": "Perturbation theory in r²SCAN+rVV10 by our DFT code, on a shifted 2×2×2 mesh, with the ions' part from the harmonic modes at Γ. One soft mode can dominate that part in a cell.", "known_error": "These weren't themselves checked against measurements. In 356 oxide cells both constants were a median 2% above those of a method in VASP, whose static constant erred by about 25% against measured oxides. That one was 1.6 to 1.8 times too high for five of nine films with much La or Zr, and only 0.4 to 0.6 of the four highest measured constants, those of Nb₂O₅, SrTa₂O₆, LaLuO₃ and a bismuth borate.", "electronic_dielectric_constant": 3.76, "static_dielectric_constant": 15.5, "mean_born_charges_e": {"Al": 3.01, "Hf": 4.96, "O": -2.25, "Si": 3.58, "Ti": 4.49}}, "run_times": ["r²SCAN+rVV10 relaxation, perturbation theory with a field and Allen–Feldman sums in our DFT code (101 atoms): 662 s on 16 vCPUs (AMD EPYC)."]}